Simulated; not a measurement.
{"formula": "C4H17N8O4PS2", "space_group": "P-1", "property": "Bader charges", "method": {"name": "r²SCAN+rVV10, with Bader's analysis of the density", "program": "our DFT code", "known_error": "In our tests on over 100 crystals, our DFT code's and VASP's mean charges of an element differed by 0.01 e in the median, and by about 0.3 e at most, in perchlorates, where our DFT code's match a calculation with all the electrons."}, "notes": ["Sites are numbered by element in the order of the structure's list, and are given only where an element's atoms differ by 0.05 e or more.", "A Bader charge is not an oxidation state: in a salt it's usually smaller, and in an alloy it also counts how the atoms share the space.", "Our own script averages the atoms' charges, and gives any maximum of the density on a bond between two like atoms of a non-metal or metalloid to those atoms.", "The remaining notes are on the crystal's structure and ground state.", "In a crystal of molecules, the gap in r²SCAN+rVV10 was typically 35 to 45% narrower than by G₀W₀ in our tests."], "values": {"mean_charges_e": {"C": 1.32, "H": 0.46, "P": 3.66, "O": -1.47, "N": -1.34, "S": -0.04}, "charges_of_unlike_sites_e": {"C1": 0.78, "C2": 1.82, "C3": 1.82, "C4": 0.85, "H1": 0.52, "H2": 0.49, "H3": 0.54, "H4": 0.48, "H5": 0.54, "H6": 0.52, "H7": 0.52, "H8": 0.52, "H9": 0.48, "H10": 0.52, "H11": 0.49, "H12": 0.52, "H13": -0.61, "H14": 0.52, "H15": 0.59, "H16": 0.48, "H17": 0.63, "O1": -1.54, "O2": -1.55, "O3": -1.54, "O4": -1.25, "N1": -1.36, "N2": -1.33, "N3": -1.36, "N4": -1.36, "N5": -1.31, "N6": -1.31, "N7": -1.35, "N8": -1.32, "S1": 0.0, "S2": -0.09}, "mean_basin_volumes_Å3": {"C": 5.6, "H": 3.0, "P": 3.8, "O": 17.3, "N": 15.5, "S": 28.9}}, "structure": {"cell": {"a": 7.532, "b": 7.844, "c": 12.14, "alpha": 73.56, "beta": 73.58, "gamma": 86.05}, "sites": [["C", "2i", 0.019, 0.1549, 0.1406], ["C", "2i", 0.0583, 0.6719, 0.5311], ["C", "2i", 0.1454, 0.1078, 0.8606], ["C", "2i", 0.2588, 0.2072, 0.4431], ["H", "2i", -0.0043, 0.3377, 0.8621], ["H", "2i", 0.0467, 0.8474, 0.3776], ["H", "2i", 0.1288, 0.911, 0.1341], ["H", "2i", 0.1122, 0.5089, 0.6803], ["H", "2i", 0.1602, 0.403, 0.3209], ["H", "2i", 0.2116, 0.3231, 0.14], ["H", "2i", 0.2318, 0.3471, 0.8585], ["H", "2i", 0.2685, 0.7518, 0.3842], ["H", "2i", 0.2916, 0.1069, 0.1302], ["H", "2i", 0.2987, 0.5498, 0.5519], ["H", "2i", 0.3118, 0.899, 0.8603], ["H", "2i", 0.4178, 0.0928, 0.8647], ["H", "2i", 0.4467, 0.6493, 0.0104], ["H", "2i", 0.4562, 0.3506, 0.2933], ["H", "2i", 0.4162, 0.2349, 0.6225], ["H", "2i", 0.4708, 0.8408, 0.6144], ["H", "2i", 0.4749, 0.3619, 0.6877], ["P", "2i", 0.3795, 0.6504, 0.1311], ["O", "2i", 0.2024, 0.5361, 0.1821], ["O", "2i", 0.345, 0.8438, 0.1328], ["O", "2i", 0.4705, 0.432, 0.8079], ["O", "2i", 0.498, 0.3331, 0.6105], ["N", "2i", -0.0053, 0.0176, 0.8631], ["N", "2i", 0.128, 0.7559, 0.4178], ["N", "2i", 0.1212, 0.2768, 0.8598], ["N", "2i", 0.1225, 0.3164, 0.4078], ["N", "2i", 0.1619, 0.5617, 0.5913], ["N", "2i", 0.1896, 0.1981, 0.1359], ["N", "2i", 0.3065, 0.0305, 0.8597], ["N", "2i", 0.4239, 0.2377, 0.3642], ["S", "2i", 0.154, 0.6978, 0.8507], ["S", "2i", 0.2263, 0.0444, 0.5736]], "relaxed_in": "r²SCAN+rVV10", "starting_structure": "a measured one from the Crystallography Open Database"}, "ground_state": {"method": "r²SCAN+rVV10", "program": "our DFT code", "energy_above_hull_meV_per_atom": 73, "magnetic_order": "none"}, "notes_on_the_results": {"notes": ["The remaining notes are on the crystal's structure and ground state.", "Its volume ends 5% smaller than in the measured structure from which it began. The calculation leaves out thermal and zero-point expansion."]}, "run_times": {"this_property": ["Our DFT code, r²SCAN+rVV10 single point with Bader charges (72 atoms, 72 k-points): 47 s on 16 vCPUs (AMD EPYC)."]}}